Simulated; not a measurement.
{"formula": "BaV2O6·H2O", "space_group": "P2_12_12_1", "property": "relaxed structure and ground state", "method": {"name": "SCAN", "program": "VASP 6.6.1", "in_general": "The crystal is relaxed with density functional theory in VASP, a plane-wave PAW code, using SCAN, a meta-GGA functional, with spin. DFT starts from a learned potential's guess (PET-MAD or PET-OMat) where that lies near the starting structure, and from the starting structure too where the guess goes far. A few collinear magnetic orders are tried wherever a moment survives, and the relaxation keeps the starting symmetry unless such an order lowers it. All this is at 0 K, for perfectly ordered crystals, without zero-point energy, spin–orbit coupling, a Hubbard U or long-range dispersion forces. VASP gives the energies, forces and stresses, and our own optimiser moves the atoms and the cell, with the stress corrected for the finite cutoff."}, "structure": {"cell": {"a": 7.369, "b": 8.979, "c": 9.746}, "sites": [["Ba", "4a", 0.2369, 0.1043, 0.4737], ["V", "4a", 0.0306, 0.7706, 0.6769], ["V", "4a", 0.2213, 0.4967, 0.492], ["O", "4a", 0.0078, 0.2375, 0.66], ["O", "4a", 0.0547, 0.595, 0.5912], ["O", "4a", 0.1025, 0.3813, 0.3948], ["O", "4a", 0.1045, 0.859, 0.3353], ["O", "4a", 0.1418, 0.6043, 0.0856], ["O", "4a", 0.1576, 0.3734, 0.8897], ["O", "4a", 0.2144, 0.8729, 0.6704], ["H", "4a", 0.0151, 0.8712, 0.262], ["H", "4a", 0.1515, 0.759, 0.3259]], "relaxed_in": "SCAN", "starting_structure": "one from the Crystallography Open Database (Avtamonova et al., Izvestiya Akademii Nauk SSSR, Neorganicheskie Materialy, 1988), to which we added H by geometry", "before_relaxation": {"space_group": "P2_12_12_1", "cell": {"a": 7.412, "b": 9.011, "c": 9.741}, "sites": [["Ba", "4a", 0.2448, 0.0999, 0.4794], ["V", "4a", 0.0343, 0.7667, 0.6771], ["V", "4a", 0.2296, 0.4954, 0.4953], ["O", "4a", 0.0089, 0.2387, 0.6584], ["O", "4a", 0.054, 0.5894, 0.5916], ["O", "4a", 0.118, 0.3785, 0.396], ["O", "4a", 0.125, 0.861, 0.321], ["O", "4a", 0.1341, 0.6052, 0.0925], ["O", "4a", 0.144, 0.3736, 0.8959], ["O", "4a", 0.2213, 0.8639, 0.6709], ["H", "4a", 0.0615, 0.8351, 0.2348], ["H", "4a", 0.1735, 0.7696, 0.3637]]}}, "values": {"volume_Å3_per_atom": 13.43, "density_g_per_cm3": 3.64, "formation_energy_eV_per_atom": -2.429, "band_gap_eV": 3.52, "least_direct_gap_eV": 3.56, "magnetic_order": "none"}, "notes_on_the_results": {"notes": ["Relaxed BaV₂O₆·H₂O: space group P2_12_12_1, 48 atoms in the primitive cell, 13.43 Å³ per atom, 3.64 g/cm³", "Neighbours: Ba has 10 O at 2.75 to 3.01 Å. V1 and V2 have 4 O at 1.63 to 1.79 Å [VO₄ tetrahedron, angles 105 to 113°]. O1, O3, O5 and O7 have 1 V at 1.63 to 1.65 Å and 2 Ba at 2.75 to 2.99 Å. O2 has 2 V at 1.79 Å (139° apart) and 1 Ba at 3.01 Å. O4 has 2 H at 0.97 and 0.98 Å (106° apart) and 1 Ba at 2.76 Å. O6 has 2 V at 1.77 and 1.79 Å (159° apart). H1 and H2 have 1 O at 0.97 to 0.98 Å, and face 1 O at 1.76 to 1.94 Å (O–H···O 143 to 166°). The shortest V–V distance is 3.36 Å and Ba–V 3.53 Å.", "DFT ends in this structure both from the starting structure and from a learned potential's guess.", "Formation energy: −2.429 eV per atom, from bcc Ba (space group Im-3m), bcc V (space group Im-3m, ferromagnetic in SCAN, unlike the real metal), O₂ molecules and H₂ molecules.", "Magnetism: no moments survive from a start with parallel spins.", "Band gap (SCAN): 3.52 eV, indirect, from Γ to the zone-boundary point k = (0.5, 0.5, 0). The least direct gap is 3.56 eV, at Γ. Here k is in the reciprocal axes of the conventional cell."]}, "run_times": {"this_calculation": ["The learned potential PET-OMat, first guess at the structure, which DFT may not use (48 atoms): 13 s on 4 vCPUs (Intel Xeon).", "VASP, SCAN single point, 3 runs (48 atoms): from 17 min (36 k-points) to 27 min (8 k-points, spin-polarised, light settings) on 16 vCPUs, summing to 64 min.", "The learned potential PET-OMat, finite-difference Hessian to precondition DFT's relaxation, 2 runs (48 atoms): 14 to 16 s each on 4 vCPUs (Intel Xeon).", "VASP, SCAN relaxation, 2 runs (48 atoms, 8 k-points): 70 min (15 steps) and 3.2 h (13 steps) on 16 vCPUs.", "VASP, SCAN single point with band energies (48 atoms, 3×3×3 k-mesh, bands at 51 k-points): 57 min on 16 vCPUs (AMD EPYC).", "Together these used 102 vCPU-hours."]}}